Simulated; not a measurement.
{"fragment": "Ti(CH3CH(CH3)O)4", "formula": "TiC12H28O4", "covered_by": "CH3CH(CH3)O*, 5 in the cell, or 2.8 a nm²", "face": "C54-TiSi₂(111)", "about": "Part of a network of reactions for the thermal atomic layer deposition of TiSi2 on itself. The slab was cut from the crystal at rev-vdW-DF2's lattice (a = 4.805, b = 8.267, c = 8.541 Å), and is 6.9 Å thick, with its lowest 42% of atoms held and Si outermost. In rev-vdW-DF2 it had the lowest surface energy of 26 endings of 9 low-index faces that aren't polar, each in its smallest cell, at chemical potentials midway between those of the film's equilibria with its two neighbouring solids. In rev-vdW-DF2's tests of this slab with Cl, CO and an adatom, a finer k-mesh than the energies' moved an energy of adsorption by up to 0.01 eV (1.1%), a wider cell (where the site was the same) by 0.006 eV (0.5%), and more held layers by 0.04 eV (3.5%), where the percentages are of those energies' mean size. The film is taken to be this form of the crystal, though it may grow in another, or be amorphous.", "method": "Plane-wave PAW DFT in our DFT code. rev-vdW-DF2 made the structures and vibrations, from starts that learned potentials proposed, and r²SCAN+rVV10, optB88-vdW and RPBE are single points on those structures. optB88-vdW is close kin to rev-vdW-DF2, so their agreement shows little. RPBE has no dispersion, so it binds large fragments too weakly, to the slab and to each other. A star marks what is adsorbed. Energies are electronic, with no zero-point energy unless they say so. PET-MAD ran with D3 dispersion. The slab is Ti32Si64, with its lowest 40 atoms held, in a cell of 1.82 nm² by 32.5 Å, with a dipole correction. Its k-mesh is 2×2 shifted for structures and 2×2 shifted for energies, which are extrapolated from a Gaussian smearing of 0.2 eV. Each energy had a search for lower electronic states. rev-vdW-DF2's also tested for a magnet, and the other methods have spin only where it found one. In a bond or a structure the slab's atoms are marked (s) and the layer's (l), and z is from the slab's highest atom under the layer alone. Atoms count as bonded within 1.22 times the sum of their covalent radii plus 0.1 Å, and hollows of different stacking aren't told apart. Wavenumbers are with the slab held still, so by the reduced mass the stretch of a bond to one of its atoms is too low, by up to about half where that atom is much the lighter. The layer is held still too, so the stretch of a heavy atom's bond to one of its light atoms can be several times too low. The layer's copies are spectators, and whatever the equation names is added to them. Every structure has that same count, which stay whole on the slab but are arranged anew, and its energy is taken against the layer alone, as its own search arranged it, which needn't be the lowest way. What is added can squeeze the spectators into the rest of a small cell, which can cost more than on a wide face at this coverage. Only a metal atom that is added, bare or in a complex, may bond to spectators, and not if one of its ligands is their like. Any other bond to one counts as another species, and so as another step. Whether such a layer would form, or last at a process's temperature, isn't tested here.", "the_layer_alone_in_rev-vdW-DF2": {"copies_by_their_bonds": {"O to 1 Si and 1 Ti": 4, "O to 1 Si": 1}, "it_rebuilds_the_face": "It moves atoms of the slab by up to about 1.1 Å."}, "known_errors": ["Against 9 binding energies of H, O and small molecules on Ru, Rh and Ir, derived from measurements, the mean absolute error was 0.33 eV (29% of the mean size) in rev-vdW-DF2, 0.49 (43%) in r²SCAN+rVV10, 0.33 (29%) in optB88-vdW and 0.29 (25%) in RPBE. In rev-vdW-DF2, all of them were too strong. RPBE's error is mostly that of NH₃ and two alkanes, which it binds too weakly or not at all. In rev-vdW-DF2, 7 differences between them of over 0.2 eV (0.61 on average) were 25% off, and 100% had the right sign. So rev-vdW-DF2 missed our pass mark (0.2 eV and 25%, with differences under 50% off and 85% right in sign). Trends between faces are barely tested. No measured case had a halogen, a precursor or a large ligand, or was on Mo or a compound.", "In all 26 whole reactions that were checked against tabulated enthalpies (of metal halides, carbonyls and RuO₄), all four methods put the way from the gaseous precursor to the film too far uphill, by a mean 1.6 to 1.9 eV a molecule (47% to 57% of the mean size). Their spread doesn't show this error, and how it's shared among the steps is unknown.", "That check is of clean faces. Among spectators only two values were checked, water's binding among O on Ru and CO's barrier to burning among O on Rh (with 0.44 of a layer, against the measured 0.5), and the mean absolute error was 0.18 eV (20% of the mean size) in rev-vdW-DF2, 0.33 (37%) in r²SCAN+rVV10, 0.18 (21%) in optB88-vdW and 0.27 (30%) in RPBE. These are too few for a pass.", "A lower arrangement may exist. A fragment that is no step's reactant has seldom had such a start.", "Of 161 random states and tops on covered faces, a search twice as long from another seed found one lower by over 0.1 eV for 29 (18%), by 1.12 eV at most, and only a higher one for 25. It found one for 1 of the 2 that had none.", "In 14 random cases with no spin in the narrower cells, VASP's r²SCAN+rVV10 gave the saddles' heights over their two ends within 0.008 eV of this program's on average (1.0% of their mean size), and 0.04 eV at worst."], "search": "The learned potential PET-MAD relaxed 112 starts, and then 144 changes to the lowest. The starts brought the free molecule down onto the layer or into a hole in it, or took its poses from the clean face, so a lower form may lie behind a barrier. One more had DFT's state on the clean face, held while the spectators settled. Some were set aside, as one of the slab's atoms left its site (2 starts). Another learned potential relaxed the lowest again. DFT relaxed 6 of the proposed structures.", "reaction": "Ti(CH3CH(CH3)O)4(g) → Ti(CH3CH(CH3)O)4*", "its_energy_eV": {"covered": {"rev-vdW-DF2": -0.98, "r²SCAN+rVV10": -1.05, "optB88-vdW": -1.4, "RPBE": 0.97, "range": "2.37 eV, 215% of their mean size (0.42 eV without RPBE)", "signs": "differ, but only by RPBE's"}, "clean": {"rev-vdW-DF2": -1.92, "r²SCAN+rVV10": -2.08, "optB88-vdW": -2.16, "RPBE": 0.31}}, "rise_from_the_clean_face_eV": {"rev-vdW-DF2": 0.94, "r²SCAN+rVV10": 1.03, "optB88-vdW": 0.77, "RPBE": 0.66, "range": "0.37 eV, 44% of their mean size (0.26 eV without RPBE)", "signs": "agree"}, "in_rev-vdW-DF2": {"bonded": "it lies clear of the slab", "bonded_on_the_clean_face": "Ti to 2 Si and 1 Ti; O to 1 Si (×2)", "bonds_to_the_slab_Å": "none, and the nearest contact is 2.98 Å", "own_bonds_Å": {"C2–C6": 1.53, "C6–C8": 1.53, "Ti1–O12": 1.82, "C6–O12": 1.42, "C13–C17": 1.53, "C17–C19": 1.53, "Ti1–O23": 1.83, "C17–O23": 1.42, "C24–C28": 1.52, "C28–C30": 1.53, "Ti1–O34": 1.82, "C28–O34": 1.42, "C35–C39": 1.52, "C39–C41": 1.52, "Ti1–O45": 1.78, "C39–O45": 1.42}, "bader_charge_e": -0.09, "bader_charges_e": {"Ti1": 2.17, "C2": 0.02, "C6": 0.55, "C8": 0.02, "O12": -1.11, "C13": 0.02, "C17": 0.56, "C19": 0.02, "O23": -1.11, "C24": 0.02, "C28": 0.54, "C30": 0.02, "O34": -1.1, "C35": 0.02, "C39": 0.53, "C41": 0.01, "O45": -1.12}, "work_function_eV": {"the_layer_alone": 3.44, "with_it": 3.68}, "wavenumbers_cm-1": "16 24 31 32 34 39 48 51 56 60 66 67 71 80 88 91 99 107 141 157 165 219 226 232 235 242 264 273 278 282 293 316 348 354 363 400 410 424 426 440 464 468 481 521 586 596 603 831 832 833 846 892 894 896 899 911 911 913 917 971 980 988 1018 1106 1110 1113 1114 1115 1117 1117 1141 1144 1144 1148 1163 1307 1308 1313 1314 1314 1315 1316 1319 1336 1338 1339 1339 1352 1354 1356 1357 1416 1420 1421 1425 1425 1428 1430 1431 1433 1436 1438 1440 1443 1450 1453 1460 2864 2869 2880 2886 2919 2925 2929 2932 2936 2936 2941 2944 2986 2993 2996 2997 3001 3002 3006 3008 3010 3012 3018 3020 3020 3025 3026 3028", "to_the_nearest_spectators_Å": ["H27–H(l) 2.27", "H37–H(l) 2.39", "H29–H(l) 2.43"], "structure_Å": "Ti1 0.00 0.00 4.99; C2 -3.24 1.13 6.52; H3 -3.30 1.24 5.42; H4 -3.49 0.10 6.78; H5 -3.99 1.80 6.98; C6 -1.84 1.50 7.00; H7 -1.80 1.37 8.10; C8 -1.48 2.94 6.66; H9 -0.47 3.19 7.03; H10 -2.20 3.64 7.12; H11 -1.50 3.09 5.57; O12 -0.89 0.60 6.46; C13 2.40 2.31 6.04; H14 1.81 2.14 6.96; H15 3.25 2.96 6.29; H16 1.77 2.83 5.31; C17 2.89 0.98 5.47; H18 3.53 0.49 6.23; C19 3.70 1.17 4.20; H20 3.09 1.65 3.41; H21 4.06 0.20 3.81; H22 4.58 1.81 4.39; O23 1.81 0.10 5.22; C24 -1.61 -2.39 2.66; H25 -0.70 -2.65 2.11; H26 -2.43 -3.02 2.28; H27 -1.85 -1.34 2.46; C28 -1.42 -2.60 4.16; H29 -1.08 -3.64 4.35; C30 -2.71 -2.37 4.95; H31 -3.10 -1.36 4.76; H32 -2.53 -2.48 6.03; H33 -3.48 -3.10 4.65; O34 -0.40 -1.74 4.65; C35 -2.29 2.17 2.49; H36 -2.59 2.76 3.37; H37 -2.53 2.75 1.58; H38 -2.88 1.24 2.46; C39 -0.80 1.87 2.53; H40 -0.53 1.31 1.61; C41 0.04 3.13 2.60; H42 -0.19 3.70 3.52; H43 1.11 2.89 2.60; H44 -0.17 3.78 1.73; O45 -0.52 1.03 3.63; H(l) -4.06 -1.11 1.98; H(l) -4.68 3.66 2.07; H(l) 0.94 -4.81 3.71"}, "notes": ["Ti(CH3CH(CH3)O)4* is bound differently on the clean face (Ti to 2 Si and 1 Ti; O to 1 Si (×2)), so the two faces' values are of unlike states."], "doubts": ["Some of these results are doubtful; see the notes after them."], "notes_on_the_results": {"doubts": ["Ti(CH3CH(CH3)O)4*, with the layer, moves an atom of the slab by about 1.12 Å, so it doesn't simply lie on the face as that was cut."]}, "run_times": ["a search for a fragment's layers with the learned potential PET-MAD (239 atoms): 13,681 s on 16 vCPUs (Intel Xeon).", "anneals by molecular dynamics, and relaxations with a learned potential, and not DFT (151 atoms): 158 s on one shared H100.", "relaxations with a learned potential, and not DFT, 2 runs (151 to 196 atoms): 2 to 5 s each on one shared H100.", "rev-vdW-DF2 relaxation of a slab in our DFT code, 11 runs (151 to 196 atoms): 327 to 1,606 s each on 16 vCPUs (AMD EPYC, Intel Xeon).", "rev-vdW-DF2 single point on a slab in our DFT code, with a search for lower electronic states, 7 runs (151 to 196 atoms): 62 to 718 s each on 16 vCPUs (AMD EPYC, Intel Xeon).", "a search for a fragment's poses with the learned potential PET-MAD (141 atoms): 2,427 s on 16 vCPUs (Intel Xeon).", "a search for a fragment's poses among spectators with the learned potential PET-MAD (196 atoms): 9,537 s on 16 vCPUs (Intel Xeon).", "a search for spectators' places around a held fragment with the learned potential PET-MAD (196 atoms): 734 s on 16 vCPUs (AMD EPYC).", "r²SCAN+rVV10 single point on a slab in our DFT code, with a search for lower electronic states, 4 runs (151 to 196 atoms): 220 to 360 s each on 16 vCPUs (AMD EPYC, Intel Xeon).", "optB88-vdW single point on a slab in our DFT code, with a search for lower electronic states, 4 runs (151 to 196 atoms): 58 to 137 s each on 16 vCPUs (AMD EPYC, Intel Xeon).", "RPBE single point on a slab in our DFT code, with a search for lower electronic states, 4 runs (151 to 196 atoms): 43 to 144 s each on 16 vCPUs (AMD EPYC, Intel Xeon).", "rev-vdW-DF2 force constants of an adsorbate by finite differences in our DFT code, 8 runs (196 atoms): 907 to 2,063 s each on 16 vCPUs (AMD EPYC, Intel Xeon).", "rev-vdW-DF2 relaxation with a molecule's height held in our DFT code, with the learned potential PET-MAD choosing the steps (196 atoms): 656 s on 16 vCPUs (AMD EPYC)."]}